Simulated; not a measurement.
{"formula": "WO(PO4)", "space_group": "P2_12_12_1", "property": "Bader charges", "method": {"name": "r²SCAN+U (U = 3 eV on W), with Bader's analysis of the density", "program": "our DFT code", "known_error": "In our tests on over 100 crystals, our DFT code's and VASP's mean charges of an element differed by 0.01 e in the median, and by about 0.3 e at most, in perchlorates, where our DFT code's match a calculation with all the electrons."}, "notes": ["Sites are numbered by element in the order of the structure's list, and are given only where an element's atoms differ by 0.05 e or more.", "A Bader charge is not an oxidation state: in a salt it's usually smaller, and in an alloy it also counts how the atoms share the space.", "Our own script averages the atoms' charges, and gives any maximum of the density on a bond between two like atoms of a non-metal or metalloid to those atoms.", "The values leave out spin–orbit coupling.", "The remaining notes are on the crystal's structure and ground state.", "The gap in r²SCAN+U may be too narrow, but a U on Mo or W can also open a gap in a crystal that is really a metal.", "The magnetic orders were compared without spin–orbit coupling, which is strong on W, and can change which is lowest.", "r²SCAN+U can choose the wrong magnetic order, or give one to a crystal that really has none.", "A U can give moments to a compound with one d electron that really has none, as it does the metal SrVO₃, and VO₂, whose ions really pair.", "With a U, an order of the d orbitals can distort a crystal far more than it really does."], "structure": {"cell": {"a": 5.197, "b": 6.65, "c": 11.21}, "sites": [["W", "4a", 0.2484, 0.079, 0.0636], ["P", "4a", 0.2343, 0.7201, 0.8433], ["O", "4a", 0.0166, 0.2753, 0.9841], ["O", "4a", 0.0332, 0.1245, 0.6482], ["O", "4a", 0.0648, 0.429, 0.3914], ["O", "4a", 0.2014, 0.2384, 0.2133], ["O", "4a", 0.2457, 0.915, 0.914]], "relaxed_in": "r²SCAN+U (U = 3 eV on W)", "starting_structure": "a calculated one from the Materials Project"}, "values": {"mean_charges_e": {"W": 3.02, "P": 3.93, "O": -1.39}, "charges_of_unlike_sites_e": {"O1": -1.07, "O2": -1.47, "O3": -1.46, "O4": -1.47, "O5": -1.48}, "mean_basin_volumes_Å3": {"W": 9.7, "P": 2.7, "O": 15.9}}, "ground_state": {"method": "r²SCAN+U", "program": "our DFT code", "energy_above_hull_meV_per_atom": 0, "magnetic_order": "ferromagnetic"}, "notes_on_the_results": {"notes": ["The basins leave out 5% of the cell, where the density is under 0.001 electrons per bohr³.", "The remaining notes are on the crystal's structure and ground state.", "The crystal's relaxation began in space group Pnma with 28 atoms in the primitive cell, and didn't keep that symmetry."]}, "run_times": {"this_property": ["Our DFT code, r²SCAN+U single point with Bader charges (28 atoms, 144 k-points, spin-polarised): 1.9 min on 16 vCPUs (AMD EPYC)."]}}